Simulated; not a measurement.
{"formula": "KVPS5", "space_group": "C2/m", "property": "electric field gradients and quadrupole couplings", "method": {"name": "r²SCAN+rVV10", "program": "dft", "known_error": "In our tests on 74 crystals, none a known magnet or with a U, 83 quadrupole couplings lay typically 10% from the measured ones, but small ones can be far off, and in four salts with nearly degenerate d orbitals Fe's Mössbauer splittings were mostly 1.6 to 3 times too large."}, "notes": ["The gradients are for atoms at rest. Vzz is the tensor's principal value of largest size. A coupling is the size of eQVzz/h, for the isotope's tabulated quadrupole moment Q (Stone, IAEA, INDC(NDS)-0833, 2021). A site's number counts its element's sites in the structure's order.", "The gradients are those of the magnetic state, whose order, uneven filling of the orbitals or slight distortion can give a site a gradient or an asymmetry that the structure's symmetry forbids. Where it makes a site's atoms differ, the largest is given. An NQR line leaves out the hyperfine field of that order, which would split it.", "The remaining notes are on the crystal's structure and ground state.", "r²SCAN+rVV10 can choose the wrong magnetic order, or give one to a crystal that really has none."], "caution": "Some of these results are doubtful; see the notes after them.", "structure": {"cell": {"a": 17.452, "b": 6.872, "c": 6.353, "beta": 98.47}, "sites": [["K", "4i", 0.2339, 0, 0.235], ["V", "4g", 0, 0.2116, 0], ["P", "4i", 0.3666, 0, 0.7901], ["S", "4i", 0.0627, 0, 0.8228], ["S", "4i", 0.2512, 0, 0.7432], ["S", "4i", 0.4176, 0, 0.106], ["S", "8j", 0.0851, 0.2603, 0.3295]], "relaxed_in": "r²SCAN+rVV10", "starting_structure": "a guess, made by putting other elements into another crystal's structure, and relaxing or resizing it with learned potentials"}, "values": {"sites": {"K": {"Vzz_1e21_V_per_m2": -1.39, "asymmetry": 0.5, "isotope": "39K", "quadrupole_coupling_size_MHz": 2.02, "highest_NQR_line_MHz": 1.05}, "V": {"Vzz_1e21_V_per_m2": -4.99, "asymmetry": 0.01, "Vzz_axis": "at 41° to its shortest bond (to S)", "isotope": "51V", "quadrupole_coupling_size_MHz": 6.28, "highest_NQR_line_MHz": 1.35}, "P": {"Vzz_1e21_V_per_m2": -1.95, "asymmetry": 0.92}, "S1": {"Vzz_1e21_V_per_m2": 5.17, "asymmetry": 0.93, "isotope": "33S", "quadrupole_coupling_size_MHz": 8.67, "highest_NQR_line_MHz": 4.93}, "S2": {"Vzz_1e21_V_per_m2": 17.5, "asymmetry": 0.07, "isotope": "33S", "quadrupole_coupling_size_MHz": 29.4, "highest_NQR_line_MHz": 14.7}, "S3": {"Vzz_1e21_V_per_m2": 13.3, "asymmetry": 0.29, "isotope": "33S", "quadrupole_coupling_size_MHz": 22.4, "highest_NQR_line_MHz": 11.4}, "S4": {"Vzz_1e21_V_per_m2": 15.2, "asymmetry": 0.62, "isotope": "33S", "quadrupole_coupling_size_MHz": 25.5, "highest_NQR_line_MHz": 13.5}}}, "ground_state": {"method": "r²SCAN+rVV10", "program": "dft", "energy_above_hull_meV_per_atom": 0, "magnetic_order": "ferromagnetic", "kind_of_order_is_decided_in_this_method": false}, "notes_on_the_results": {"notes": ["By Löwdin's projections, V's d orbitals hold 3.67 electrons, and dxy + dx²−y² − (dxz + dyz)/2 − dz² is −0.28, with z along the axis of Vzz. These counts move charge from anions to cations, so they compare only between sites with like neighbours, and to about 0.03 electron. A positive imbalance makes Vzz more positive, but uneven p orbitals, which aren't counted, often outweigh it.", "Where the asymmetry is near 1, Vzz's sign and axis say little.", "The remaining notes are on the crystal's structure and ground state.", "The magnetic order is undecided, since the lowest states are too close to rank with confidence.", "Calculated moments can open a gap as narrow as this crystal's in one that is really a metal, as r²SCAN's do in TaSe₂, though a real gap may also be wider."]}, "run_times": {"this_property": ["r²SCAN+rVV10 single point with electric field gradients (16 atoms, 120 k-points, spin-polarised): 77 s on 16 vCPUs (Intel Xeon).", "r²SCAN+rVV10 single point (16 atoms, 120 k-points, spin-polarised): 74 s on 16 vCPUs (Intel Xeon).", "Together these used 40 vCPU-minutes."]}}